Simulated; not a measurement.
{"title": "SiCl₂* → SiCl* + Cl*, bridging the two atoms of one dimer (Ge and Ge) on Ge(001)-2×1", "sort": "decomposition of an adsorbed fragment", "process": "epitaxy on Ge from the vapour, or its doping, pretreatment or contamination", "equation": "SiCl₂* → SiCl* + Cl*", "surface": "Ge(001)-2×1: rows of dimers, eight to a cell. It is clean but for the reacting site. The site is the two atoms of one dimer (Ge and Ge), which the group bridges. In the equation, * marks a group on the surface.", "series": [{"series": "decomposition of an adsorbed fragment, as the reaction changes (crystal: Ge; face: (001)-2×1; cover of the other sites: none; bridging the two atoms of one dimer (Ge and Ge))", "what_changes": "the reaction", "here": "SiCl₂* → SiCl* + Cl*"}, {"series": "decomposition of an adsorbed fragment, as the crystal changes (reaction: SiCl₂* → SiCl* + Cl*; face: (001)-2×1; cover of the other sites: none; site: the two atoms of one dimer, bridged)", "what_changes": "the crystal", "here": "Ge, bridging the two atoms of one dimer (Ge and Ge)"}, {"series": "decomposition of an adsorbed fragment, as the site changes (reaction: SiCl₂* → SiCl* + Cl*; crystal: Ge; face: (001)-2×1; cover of the other sites: none)", "what_changes": "the site", "here": "bridging the two atoms of one dimer (Ge and Ge)"}], "method": {"slab": "The slab has 7 atomic layers, and was built at the bulk's r²SCAN+rVV10 lattice constants. Its lowest two layers are held, as is the underside's ending of H. The top's reconstruction and cover were chosen, and weren't tested against others. For this record DFT relaxed all but the 64 held atoms of the slab's 147 (Ge₁₁₂SiH₃₂Cl₂), in a periodic cell of 16.00 by 16.00 Å at 90° (2.56 nm²) that is 25 Å high.", "dft": "Plane-wave PAW DFT in our DFT code, with a cutoff of 510 eV (around which the plane waves fade out), the single k-point (0.25, 0.25), Gaussian smearing of 0.02 eV and a dipole correction. Structures were converged on r²SCAN+rVV10's own forces, to 0.03 eV/Å unless a doubt says otherwise, by our optimiser, in which a learned potential only chooses the next point. Each energy is then a single point with a search for lower electronic states, magnetic ones included. The values in HSE06-D3(BJ), rev-vdW-DF2 and RPBE are such single points on r²SCAN+rVV10's structures, and not those methods' own minima or saddles. RPBE has no dispersion term, so can put a state that dispersion binds, as it does a large adsorbed molecule, far too high.", "search": "Paths were searched with the potential PET-MAD (PET-MAD-S 1.6, learned from r²SCAN without spin), with D3(BJ) added. From 4 choices of reacting atoms it relaxed 98 poses with the bonds half made, tried to climb from 5 of them to saddles, and drove the bonds from 10 other starts, and found 11 paths, repeats included. 2 of the lowest paths were then tried in DFT. The record gives one that runs downhill from the gas if there is one, and otherwise the lowest, preferring those without side reactions. Each saddle has a negative curvature in DFT, and was followed down on both sides. A lower path, or another reaction altogether, may exist.", "zero_point_terms": "They are harmonic, from the vibrations of 9 atoms at and around the reacting bonds, with all the others held. Each is for r²SCAN+rVV10's own states, and needn't suit a method whose value is between others.", "warnings": "The optimiser's points go through the program's interface for dynamics, which can warn of a trajectory's energy whenever the search jumps to an unrelated structure. A real change of electronic state at a given structure shows against its single point, and is then listed as a doubt."}, "known_errors": ["This sort of step missed our check against measurements. Against a barrier that we estimated from the measured lifetime of SiH₃ on Si(001) and an assumed prefactor, with zero-point terms added and the lowest of our mechanisms, r²SCAN+rVV10 was 0.34 eV too low (36% of its size). On the same structures the error was 0.34 eV (37%) in HSE06-D3(BJ), 0.53 eV (56%) in rev-vdW-DF2, 0.40 eV (43%) in RPBE.", "In 94 random steps of this kind, a second search with two to four times the tries found a path more than 0.1 eV lower, or one with no barrier, in 6, where barriers averaged 1.0 eV. Six slower ones hadn't ended, and neither search can find a mechanism that wasn't among its routes.", "On our structures, mostly of non-metals, VASP's single points repeated 133 of r²SCAN+rVV10's barriers to 0.008 eV on average (1% of their mean size), and 159 reaction energies to 0.012 eV (1%). A finer k-mesh moved such values by under 0.01 eV on average (under 1%), and by 0.17 eV at most.", "Energies are electronic ones, extrapolated to no smearing, with no zero-point, thermal or entropy terms and no spin–orbit coupling. They hold for this slab and coverage, and the slab's size wasn't varied for this case."], "reacting_bonds": {"site_and_mechanism": "the group's Cl moves to a surface Ge atom that is two bonds from its site", "bonds_to_form": ["Cl147–Ge7"], "bonds_to_break": ["Si145–Cl147"]}, "outcome": "One saddle was found on the path.", "values": [{"quantity": "barrier", "definition": "The energy of the saddle less that of the surface before the step.", "eV": {"r²SCAN+rVV10": 0.85, "HSE06-D3(BJ)": 0.91, "rev-vdW-DF2": 0.66, "RPBE": 0.74}, "agreement": "The slab's 3 methods with dispersion span 0.25 eV, or 29% of r²SCAN+rVV10's value.", "zero_point_term_to_add_eV": {"r²SCAN+rVV10": -0.02}}, {"quantity": "reverse barrier", "definition": "The energy of the saddle less that of the path's end.", "eV": {"r²SCAN+rVV10": 0.53, "HSE06-D3(BJ)": 0.56, "rev-vdW-DF2": 0.49, "RPBE": 0.44}, "agreement": "The slab's 3 methods with dispersion span 0.07 eV, or 13% of r²SCAN+rVV10's value.", "zero_point_term_to_add_eV": {"r²SCAN+rVV10": -0.01}}, {"quantity": "reaction energy", "definition": "The energy of the path's end less that of the surface before the step. It's negative where the step releases energy. The product is the minimum in which this path ends, and may not be the lowest.", "eV": {"r²SCAN+rVV10": 0.32, "HSE06-D3(BJ)": 0.35, "rev-vdW-DF2": 0.17, "RPBE": 0.29}, "agreement": "The slab's 3 methods with dispersion agree on the sign, and span 0.18 eV, or 56% of r²SCAN+rVV10's value. RPBE, without dispersion, has the same sign as r²SCAN+rVV10.", "zero_point_term_to_add_eV": {"r²SCAN+rVV10": -0.01}}], "rate_constants": {"about": "log₁₀ of rates in s⁻¹ over one saddle at one site, by harmonic transition-state theory. Each takes its method's energies, and r²SCAN+rVV10's quantum vibrations of the atoms that the zero-point terms cover, with those under 50 cm⁻¹ raised to that. The spread is that of the methods with dispersion. It isn't the whole error, since tunnelling, other paths, anharmonic motion and the other atoms' entropy are left out. None is given where a barrier is too low for the theory, or from a molecule that the method binds by under 3kT. They haven't been checked against measurements, and aren't rates of growth or etching.", "tables": [{"of": "From the surface before the step over the saddle.", "rates": [{"celsius": 300, "log10_per_second": {"r²SCAN+rVV10": 5.2, "HSE06-D3(BJ)": 4.6, "rev-vdW-DF2": 6.8, "RPBE": 6.2}, "spread_in_decades": 2.2}, {"celsius": 400, "log10_per_second": {"r²SCAN+rVV10": 6.3, "HSE06-D3(BJ)": 5.8, "rev-vdW-DF2": 7.7, "RPBE": 7.1}, "spread_in_decades": 1.9}, {"celsius": 500, "log10_per_second": {"r²SCAN+rVV10": 7.1, "HSE06-D3(BJ)": 6.7, "rev-vdW-DF2": 8.3, "RPBE": 7.8}, "spread_in_decades": 1.6}]}, {"of": "Backwards from the path's end over the saddle.", "rates": [{"celsius": 300, "log10_per_second": {"r²SCAN+rVV10": 7.8, "HSE06-D3(BJ)": 7.5, "rev-vdW-DF2": 8.1, "RPBE": 8.6}, "spread_in_decades": 0.6}, {"celsius": 400, "log10_per_second": {"r²SCAN+rVV10": 8.5, "HSE06-D3(BJ)": 8.2, "rev-vdW-DF2": 8.8, "RPBE": 9.1}, "spread_in_decades": 0.6}, {"celsius": 500, "log10_per_second": {"r²SCAN+rVV10": 9.0, "HSE06-D3(BJ)": 8.8, "rev-vdW-DF2": 9.2, "RPBE": 9.6}, "spread_in_decades": 0.4}]}]}, "notes": ["A separate search over sites and conformers found no product of this equation alone that lies more than 0.05 eV below this path's."], "states": {"about": "All of these are r²SCAN+rVV10's, unless a key names another method. An atom's number is its place in the cell, and a bonded neighbour is any atom within about 1.3 times the sum of the covalent radii, which at a saddle can be a mere contact. Energies count from the surface before the step, with any arriving gas far away. An imaginary wavenumber is from DFT's curvature along a direction that the optimiser's model gave, so its size is a lower limit. Bader's charges are left out where their basins were doubtful, and on a slab with covalent bonds between like atoms, where their signs can mislead. Löwdin's are on another scale, and are too positive by the electrons that their orbitals miss, as their mean shows. A slab's gap and edges are those of the whole thin slab at its k-points, surface states and underside included, so they aren't the material's own. Those points omit Γ, so they can overstate even the slab's gap, and serve only to compare states. The dipole is the whole cell's, and is positive where its positive end is on top.", "in_order": [{"state": "the surface before the step", "is": "a minimum", "energy_eV": 0.0, "lengths_Å": {"Cl147–Ge7": 4.26, "Si145–Cl147": 2.06}, "bonded_neighbours_Å": {"Ge7": "Ge19 2.44, Ge23 2.44, Ge8 2.52", "Si145": "Cl146 2.06, Cl147 2.06, Ge11 2.35, Ge12 2.36", "Cl147": "Si145 2.06"}, "loewdin_charges_e": {"Ge7": 0.21, "Si145": 0.73, "Cl147": -0.2, "mean of all atoms": 0.03}, "gap_eV": {"r²SCAN+rVV10": 0.76, "HSE06-D3(BJ)": 1.11}, "band_edges_from_the_vacuum_eV": {"r²SCAN+rVV10": {"highest_filled": -5.24, "lowest_empty": -4.48}, "HSE06-D3(BJ)": {"highest_filled": -5.36, "lowest_empty": -4.25}}, "dipole_e_Å": -0.24}, {"state": "the path's start", "is": "a minimum", "energy_eV": 0.0, "lengths_Å": {"Cl147–Ge7": 4.24, "Si145–Cl147": 2.06}}, {"state": "the saddle", "is": "a saddle", "energy_eV": 0.85, "lengths_Å": {"Cl147–Ge7": 2.35, "Si145–Cl147": 2.79}, "angles_deg": {"Si145–Cl147–Ge7": 96}, "imaginary_wavenumber_per_cm": 104, "bonded_neighbours_Å": {"Ge7": "Cl147 2.35, Ge23 2.46, Ge19 2.52, Ge8 2.55", "Si145": "Cl146 2.06, Ge11 2.33, Ge12 2.47", "Cl147": "Ge7 2.35"}, "loewdin_charges_e": {"Ge7": 0.25, "Si145": 0.53, "Cl147": -0.22, "mean of all atoms": 0.03}, "gap_eV": {"r²SCAN+rVV10": 0.77, "HSE06-D3(BJ)": 1.08}, "dipole_e_Å": -0.3}, {"state": "the path's end", "is": "a minimum", "energy_eV": 0.32, "lengths_Å": {"Cl147–Ge7": 2.21, "Si145–Cl147": 4.51}, "bonded_neighbours_Å": {"Ge7": "Cl147 2.21, Ge23 2.46, Ge19 2.47, Ge8 2.58", "Si145": "Cl146 2.10, Ge11 2.35, Ge12 2.39", "Cl147": "Ge7 2.21"}, "loewdin_charges_e": {"Ge7": 0.29, "Si145": 0.38, "Cl147": -0.29, "mean of all atoms": 0.03}, "gap_eV": {"r²SCAN+rVV10": 0.66, "HSE06-D3(BJ)": 0.93}, "dipole_e_Å": -0.43}]}, "structures": {"about": "Positions in Å of the reacting groups and the atoms that hold them, with the vacuum along +z. The slab is periodic in its plane, so two bonded atoms may be printed a cell apart. The minima and saddles are r²SCAN+rVV10's.", "the path's start": "Ge7 9.06 3.94 14.97; Ge8 11.45 3.98 15.76; Ge11 8.75 8.01 15.25; Ge12 11.37 8.00 15.21; Ge19 8.10 1.86 14.13; Ge23 8.09 5.98 14.07; Si145 10.07 8.00 17.19; Cl146 10.00 9.67 18.39; Cl147 10.00 6.31 18.36", "the saddle": "Ge7 9.02 4.11 15.25; Ge8 11.53 4.06 15.71; Ge11 8.62 7.99 15.13; Ge12 11.26 7.91 15.14; Ge19 8.11 1.98 14.26; Ge23 8.12 5.97 13.90; Si145 9.79 7.38 17.05; Cl146 9.61 8.45 18.81; Cl147 8.50 4.93 17.39", "the path's end": "Ge7 8.87 3.98 15.30; Ge8 11.40 4.06 15.79; Ge11 8.60 7.97 15.23; Ge12 11.45 7.99 15.11; Ge19 8.11 1.93 14.14; Ge23 8.08 5.93 14.02; Si145 10.07 7.98 17.06; Cl146 10.06 9.91 17.88; Cl147 7.83 4.07 17.25"}, "run_times": ["relaxations with the learned potential PET-MAD and D3(BJ) (147 atoms): 31 s on 8 vCPUs (AMD EPYC).", "r²SCAN+rVV10 relaxation in our DFT code, with the learned potential PET-MAD choosing the steps, 12 runs (147 to 149 atoms): 115 to 1,970 s each on 16 vCPUs (AMD EPYC, Intel Xeon).", "r²SCAN+rVV10 single point in our DFT code, with a search for lower electronic states, 11 runs (147 atoms): 220 to 1,106 s each on 16 vCPUs (AMD EPYC, Intel Xeon).", "search for the step's paths with the learned potential PET-MAD and D3(BJ) (147 atoms): 1,213 s on 16 vCPUs (AMD EPYC).", "r²SCAN+rVV10 search for saddles and their ends in our DFT code, with the learned potential PET-MAD choosing the steps (147 atoms): 3,426 s on 16 vCPUs (Intel Xeon).", "rev-vdW-DF2 single point in our DFT code, with a search for lower electronic states (147 atoms): 217 s on 16 vCPUs (Intel Xeon).", "RPBE single point in our DFT code, with a search for lower electronic states (147 atoms): 158 s on 16 vCPUs (AMD EPYC).", "HSE06-D3(BJ) single point in our DFT code, with a search for lower electronic states (147 atoms): 36 s on one H100.", "rev-vdW-DF2 single points on 2 structures in our DFT code, with a search for lower electronic states (147 atoms): 499 s on 16 vCPUs (AMD EPYC).", "RPBE single points on 2 structures in our DFT code, with a search for lower electronic states (147 atoms): 709 s on 16 vCPUs (Intel Xeon).", "HSE06-D3(BJ) single points on 2 structures in our DFT code, with a search for lower electronic states (147 atoms): 82 s on one H100.", "r²SCAN+rVV10 force constants by finite differences in our DFT code, 3 runs (147 atoms): 1,546 to 4,139 s each on 16 vCPUs (AMD EPYC, Intel Xeon, Intel Xeon 6975P-C).", "search for the lowest product with the learned potential PET-MAD and D3(BJ) (147 atoms): 280 s on 16 vCPUs (AMD EPYC)."]}